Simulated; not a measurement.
{"molecule": "BF(OH)", "what": "The cross section and rate for the ionisation of fluoro(hydroxo)boron by electrons, with its polarisability, in the gas", "formula": "HBFO", "ligands": {"OH": "hydroxo"}, "about": "Each species is calculated as one molecule in vacuum, in its lowest form found. Molecules are chosen to fill series, and some have never been made.", "series": ["The ions of MF(OH), in the gas", "The ions of B(OH)X, in the gas", "The ions of BFX, in the gas", "The ions of BFₙ(OH), in the gas", "The ions of BF₂₋ₙ(OH)ₙ, in the gas", "The ions of BF(OH)ₙ, in the gas"], "method": {"structure": "The lowest form found of the neutral, a doublet, from starts that the learned potential OrbMol-v2 proposed. It was relaxed in ωB97X-D3(BJ), in PySCF.", "cross_section": "The binary-encounter-Bethe (BEB) model of Kim and Rudd (Phys. Rev. A 50, 3954), a formula with no fitted constant, on the binding and kinetic energies of Hartree–Fock orbitals from PySCF 2.15.1. Those are in def2-TZVP. The level with the largest share (100%) of the orbital that ωB97X-D3(BJ)'s ion lacks is moved to ωB97M-V's vertical ionisation energy, as is any that lies above that, and the others keep Hartree–Fock's energies, which are often too deep. The rates depend strongly on those levels, so they're rougher than the peak. It's the total over all the ions that a collision gives, but leaves out excitation followed by autoionisation. Orbitals of like energies are listed together.", "on_G₀W₀'s_levels": "The same sum, on ωB97X-D3(BJ)'s orbitals in that basis, with their binding energies from PySCF's G₀W₀ (density-fitted, by analytic continuation), and with no level moved. Each estimates a band of the photoelectron spectrum, without spin–orbit coupling, though beyond about 20 eV a real band often breaks up into satellites. Levels that DFT puts deeper than 40 eV only keep DFT's energies, and are marked so. A level's make-up is Löwdin's, in the free atoms' orbitals. Each spin has levels of its own, which only roughly stand for the ion's multiplets.", "dipole_and_polarisability": "ωB97M-V without its VV10 term, in PySCF, with all electrons in x2c-TZVPPall and diffuse functions. The polarisability is the electronic part alone, from the dipole in small static fields."}, "checks_against_measurements": ["On 13 measured peak cross sections of main-group molecules (etchants, CO2 and halides of Si, Ga, Ge and Sn), BEB on Hartree–Fock's levels is off by a mean of 1.54 Å² (20.6%), and it misses the limits that were set beforehand (20% in values, 50% in their differences, and 85% of those with the right sign). Its mean signed error is -9.8%, and its largest is 3.71 Å². Its differences between related molecules are 38% off, and 10 of the 11 that are clearly not zero have the right sign. On those 13, BEB on G₀W₀'s levels is off by 22.7%, and misses the limits too. On 7 more (alcohols, oxides of nitrogen and C2H2), which are too few to judge, the two are off by 12.5% and 20.6%, or 16.1% and 19.5% with a rough value for SiMe4.", "The rates, and the cross sections away from the peak, aren't checked.", "On 240 measured photoelectron bands up to 20 eV, of 50 small closed-shell molecules with no metal (matched in order), G₀W₀ is off by a mean of 0.24 eV (1.6%) and at most 1.0 eV, which passes the limit of 3% that was set beforehand. On 58 measured first bands of closed shells, many with heavy atoms, G₀W₀ is off by a mean of 0.15 eV (1.3%) and at most 0.5 eV, which passes the limit of 3% that was set beforehand. Radicals' aren't checked.", "On 16 measured polarisabilities (of hydrides, halides, three metallocenes and OsO4), ωB97M-V is off by a mean of 0.31 Å³ (3.6%), which passes the limit of 6% that was set beforehand, as do its trends. It had no case like this one, so this counts as unchecked."], "vertical_ionisation_energy_eV": {"ωB97M-V": 9.2, "PBE0-D3(BJ)": 9.47, "r²SCAN-D4": 9.45, "B2GP-PLYP-D3(BJ)": 9.35, "CCSD(T)": 9.33}, "Hartree–Fock_orbitals_[binding_eV,kinetic_eV,electrons]": [[10.4, 37.9, 1, "moved to the ionisation energy"], [15.3, 60.8, 2], [16.6, 60.7, 1], [17.4, 65.3, 1], [18.0, 81.4, 1], [18.7, 76.1, 3], [20.0, 72.1, 1], [20.6, 70.6, 1], [22.2, 65.4, 2], [38.1, 73.2, 2], [44.1, 103.0, 2], [209.5, 296.8, 2], [560.6, 794.4, 2], [715.9, 1013.3, 2]], "BEB_cross_section_Å²": {"10 eV": 0.0572, "12 eV": 0.206, "15 eV": 0.402, "20 eV": 0.918, "30 eV": 2.21, "50 eV": 3.56, "70 eV": 4.08, "100 eV": 4.25, "200 eV": 3.74, "500 eV": 2.39, "1000 eV": 1.51}, "its_peak": {"eV": 100, "Å²": 4.25}, "BEB_rate_coefficient_for_Maxwellian_electrons_m³_per_s": {"kT = 2 eV": {"value": 9.3e-17, "with_the_methods'_highest_and_lowest_ionisation_energies": [7.8e-17, 9.3e-17]}, "kT = 3 eV": {"value": 6.4e-16, "with_the_methods'_highest_and_lowest_ionisation_energies": [5.7e-16, 6.4e-16]}, "kT = 5 eV": {"value": 4e-15, "with_the_methods'_highest_and_lowest_ionisation_energies": [3.7e-15, 4e-15]}, "kT = 10 eV": {"value": 2.2e-14, "with_the_methods'_highest_and_lowest_ionisation_energies": [2.2e-14, 2.2e-14]}}, "on_G₀W₀'s_levels": {"G₀W₀_levels_[binding_eV,kinetic_eV,electrons,make-up]": [[9.4, 39.6, 1, "41% B 2s, 31% B 2p"], [14.1, 64.6, 2, "81% O 2p"], [15.4, 67.0, 1, "69% O 2p"], [15.8, 73.3, 1, "51% O 2p, 36% F 2p"], [16.2, 77.0, 1, "71% F 2p"], [16.9, 72.6, 3, "69% F 2p"], [18.8, 77.3, 2, "70% F 2p"], [20.7, 61.2, 2, "52% O 2p, 22% F 2p"], [33.2, 74.2, 2, "69% O 2s"], [38.3, 103.5, 2, "81% F 2s"], [188.9, 296.3, 2, "99% B 1s", "DFT's"], [524.2, 793.8, 2, "100% O 1s", "DFT's"], [674.3, 1012.8, 2, "100% F 1s", "DFT's"]], "BEB_cross_section_Å²": {"10 eV": 0.0376, "12 eV": 0.175, "15 eV": 0.392, "20 eV": 1.11, "30 eV": 2.56, "50 eV": 4.03, "70 eV": 4.58, "100 eV": 4.74, "200 eV": 4.14, "500 eV": 2.63, "1000 eV": 1.65}, "its_peak": {"eV": 97, "Å²": 4.74}, "BEB_rate_coefficient_for_Maxwellian_electrons_m³_per_s": {"kT = 2 eV": 8.4e-17, "kT = 3 eV": 6.5e-16, "kT = 5 eV": 4.4e-15, "kT = 10 eV": 2.6e-14}, "agreement": "Its first level, at 9.42 eV, is 2% above ωB97M-V's vertical ionisation energy. Its peak is 12% above that on Hartree–Fock's levels, and its rate at kT = 3 eV is 1% above theirs."}, "in_ωB97M-V": {"dipole_moment_D": 2.08, "mean_polarisability_Å³": 3.6}, "atoms_in_ωB97X-D3(BJ)_Å": "B 0.000 0.000 0.000; F -0.694 1.056 -0.380; O 0.633 -0.014 1.190; H 1.101 -0.834 1.367", "run_times": ["ωB97X-D3(BJ) relaxations of a neutral species, with its vibrations, and its single points in four functionals and with spin–orbit coupling, and its ions at that structure, its Hartree–Fock orbitals and its dipole in small fields, in PySCF (4 atoms): 74 s on 4 vCPUs (AMD EPYC).", "ωB97X-D3(BJ) single points of a neutral and its cation, with the neutral's Hartree–Fock orbitals and G0W0 levels, in PySCF (4 atoms): 15 s on 4 vCPUs (AMD EPYC)."]}